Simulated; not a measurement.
{"formula": "Sc5IrGa4", "space_group": "P4/mmm", "property": "electric field gradients and quadrupole couplings", "method": {"name": "r²SCAN", "program": "dft", "known_error": "These runs use's own PAW data, which differ from the ground state's."}, "notes": ["The gradients are for atoms at rest. Vzz is the tensor's principal value of largest size. A coupling is the size of eQVzz/h, for the isotope's tabulated quadrupole moment Q (Stone, IAEA, INDC(NDS)-0833, 2021). A site's number counts its element's sites in the structure's order.", "Spin–orbit coupling is left out, which can move the gradients at and beside Ir. In our tests it moved some heavy elements' by next to nothing, and Bi's in Bi₂Se₃ by over half."], "structure": {"cell": {"a": 3.31, "c": 16.63}, "sites": [["Sc", "1a", 0, 0, 0], ["Sc", "2g", 0, 0, 0.2051], ["Sc", "2g", 0, 0, 0.4075], ["Ir", "1d", 0.5, 0.5, 0.5], ["Ga", "2h", 0.5, 0.5, 0.1026], ["Ga", "2h", 0.5, 0.5, 0.3065]], "relaxed_in": "r²SCAN", "starting_structure": "a calculated one from the Alexandria database"}, "values": {"sites": {"Sc1": {"Vzz_1e21_V_per_m2": 0.07, "asymmetry": 0.0, "isotope": "45Sc", "quadrupole_coupling_size_MHz": 0.364, "highest_NQR_line_MHz": 0.078}, "Sc2": {"Vzz_1e21_V_per_m2": 0.12, "asymmetry": 0.0, "isotope": "45Sc", "quadrupole_coupling_size_MHz": 0.656, "highest_NQR_line_MHz": 0.141}, "Sc3": {"Vzz_1e21_V_per_m2": 0.57, "asymmetry": 0.0, "isotope": "45Sc", "quadrupole_coupling_size_MHz": 3.05, "highest_NQR_line_MHz": 0.654}, "Ir": {"Vzz_1e21_V_per_m2": -6.59, "asymmetry": 0.0, "Vzz_axis": "along c", "isotope": "191Ir", "quadrupole_coupling_size_MHz": 130, "highest_NQR_line_MHz": 65.0}, "Ga1": {"Vzz_1e21_V_per_m2": -0.9, "asymmetry": 0.0, "isotope": "69Ga", "quadrupole_coupling_size_MHz": 3.72, "highest_NQR_line_MHz": 1.86}, "Ga2": {"Vzz_1e21_V_per_m2": 0.53, "asymmetry": 0.0, "isotope": "69Ga", "quadrupole_coupling_size_MHz": 2.17, "highest_NQR_line_MHz": 1.09}}}, "ground_state": {"method": "r²SCAN", "program": "dft", "energy_above_hull_meV_per_atom": 34, "magnetic_order": "none"}, "notes_on_the_results": {"notes": ["By Löwdin's projections in the DFT code, Ir's d orbitals hold 8.09 electrons, and dxy + dx²−y² − (dxz + dyz)/2 − dz² is +0.01, with z along the axis of Vzz. These counts move charge from anions to cations, so they compare only between sites with like neighbours, and to about 0.03 electron. A positive imbalance makes Vzz more positive, but uneven p orbitals, which aren't counted, often outweigh it.", "The gradient at Ir is less sure than the known error says.", "At Sc1, Sc2, Sc3, Ga1 and Ga2, a coarser mesh of k-points may change the gradient by up to a quarter, or by 0.04 × 10²¹ V/m² where it is small."]}, "run_times": {"this_property": ["r²SCAN single point with electric field gradients (10 atoms, 2,166 k-points): 74 s on 4 vCPUs (Intel Xeon).", "r²SCAN single point with electric field gradients on a coarser k-mesh as a check (10 atoms, 1,024 k-points): 30 s on 4 vCPUs (Intel Xeon).", "r²SCAN single point (10 atoms, 484 k-points): 24 s on 4 vCPUs (AMD EPYC).", "Together these used 8.5 vCPU-minutes."]}}